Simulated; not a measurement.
{"formula": "Mn2AlC", "space_group": "R3m", "property": "altermagnetism and spin splitting", "method": {"name": "r²SCAN", "program": "dft", "known_error": "Its classing of a given order agreed with a second analysis for all 137 antiferromagnets in our tests, so it is as sure as the calculated order and structure."}, "notes": ["The remaining notes are on the crystal's structure and ground state.", "r²SCAN can give a metal moments that are too large, or that the real one lacks, and can choose the wrong order."], "caution": "The crystal's structure or ground state is in some doubt; see the notes after the results.", "values": {"is_altermagnet": false, "largest_spin_moment_within_a_sphere_μB": 2.34}, "structure": {"cell": {"a": 2.849, "c": 19.227}, "sites": [["Mn", "3a", 0, 0, 0], ["Mn", "3a", 0, 0, 0.2199], ["Al", "3a", 0, 0, 0.4435], ["C", "3a", 0, 0, 0.6103]], "relaxed_in": "r²SCAN", "starting_structure": "a calculated one from the Alexandria database"}, "ground_state": {"method": "r²SCAN", "program": "dft", "energy_above_hull_meV_per_atom": 24, "magnetic_order": "antiferromagnetic"}, "notes_on_the_results": {"notes": ["In the calculated order, spins are parallel out to 3.95 Å, and opposed in all of the Mn1–Mn2 pairs at 4.23 Å and in none at 4.87 Å. An element's sites are numbered as they come in the structure. The real crystal's pattern can be another.", "It isn't an altermagnet, since a translation takes one spin's atoms to the other's, which makes the two spins' bands the same at every k-point. None of the orders that were searched is one.", "The remaining notes are on the crystal's structure and ground state.", "The crystal lies 24 meV per atom above another structure of this formula, one built by analogy with a form of Cr₂AlC, in space group P6_3/mmc."]}}